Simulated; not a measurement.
{"formula": "Co4InSn6", "space_group": "I-42m", "property": "orbital make-up of the electronic states", "method": {"name": "r²SCAN, with Löwdin's projections of the states", "program": "our DFT code", "known_error": "In our tests on 61 crystals, our DFT code and VASP agreed within 0.05 eV on a centre and 1 point on a share nine times in ten, but another choice of orbitals often changes a share by 10 to 60% of itself, and typically moves a centre by 0.1 eV, or by 0.3 for an early metal's d and 0.7 for a metal's p."}, "notes": ["Our DFT code projects the states on free atoms' orbitals, made orthogonal by Löwdin's method, and our own script averages over energy, so counts and shares are approximate.", "A shell's centre is the mean energy of the middle 80% of its filled states, over all its element's atoms, and its marks are the means around their 10% and 90% points. Its count includes its share of the bonds, so a formally empty shell has one too.", "Energies are from the Fermi level, and states are counted down to −12 eV, or −17 for In 5s, In 5p, Sn 5s and Sn 5p. A shell may have gaps between its marks, so its centre is a mean and needn't be a level. Weight in a distant band can pull a mark far out, and the centre too.", "Densities of states are of both spins, and are converged to about 5%, except beside narrow peaks and in dips. Those at the Fermi level are averaged over about 0.1 eV, so beside a steep edge they take in its tail.", "The rest of the states lies in shells that aren't named, such as most elements' outer s, or in no orbital, as between the atoms. Most metals' empty p shells aren't projected on, so their neighbours' counts and shares take in part of that weight.", "These states are calculated without spin–orbit coupling, which would split In 5p and Sn 5p.", "The remaining notes are on the crystal's structure and ground state.", "r²SCAN puts the magnetic metals Cr, Fe and Co too low in energy beside many of their compounds, so one that has been made can seem unstable, most of all where that element is among its competing phases. r²SCAN puts grey tin, the reference for Sn, about 0.1 eV per atom too far below white tin, the metal (against the real difference in Mehl et al., arXiv:2010.07168). So a metal's formation energy can be about 0.1 eV too high for each Sn atom, as our fit to measured intermetallics also finds, with a wide scatter. That changes its energy above the hull only where elemental Sn is a competing phase."], "structure": {"cell": {"a": 6.613, "c": 9.418}, "sites": [["Co", "8i", 0.1726, 0.1726, 0.4254], ["In", "2a", 0, 0, 0], ["Sn", "4c", 0, 0.5, 0], ["Sn", "8i", 0.1664, 0.1664, 0.7126]], "relaxed_in": "r²SCAN", "starting_structure": "a calculated one from the Alexandria database"}, "values": {"filled_shells": {"Co 3d": {"electrons_per_atom": 8.1, "centre_eV": -1.75, "lower_mark_eV": -3.4, "upper_mark_eV": -0.8}, "In 5s": {"electrons_per_atom": 1.3, "centre_eV": -5.0, "lower_mark_eV": -9.3, "upper_mark_eV": -0.9}, "In 5p": {"electrons_per_atom": 1.8, "centre_eV": -4.54, "lower_mark_eV": -9.9, "upper_mark_eV": -1.2}, "Sn 5s": {"electrons_per_atom": 1.5, "centre_eV": -7.73, "lower_mark_eV": -10.6, "upper_mark_eV": -3.3}, "Sn 5p": {"electrons_per_atom": 2.6, "centre_eV": -3.88, "lower_mark_eV": -8.4, "upper_mark_eV": -1.4}}, "states_at_the_fermi_level_per_eV_per_atom": 0.45, "mean_states_per_eV_per_atom_in_ranges_from_the_fermi_level": {"−1.5 to 0 eV": 1.04, "−0.3 to 0 eV": 0.42, "0 to 0.3 eV": 0.51, "0 to 1.5 eV": 0.54}, "shares_at_the_fermi_level_percent": {"Co 3d": 63, "Sn 5p": 21, "In 5p": 5, "Sn 5s": 5, "In 5s": 4, "the rest": 3}, "states_at_the_fermi_level_per_eV_per_atom_of_its_element": {"Co 3d": 0.78, "In 5s": 0.19, "In 5p": 0.23, "Sn 5s": 0.037, "Sn 5p": 0.18}}, "ground_state": {"method": "r²SCAN", "program": "our DFT code", "energy_above_hull_meV_per_atom": 95, "magnetic_order": "none"}, "notes_on_the_results": {"notes": ["Within 1.5 eV of the Fermi level the density of states, per eV and atom and averaged over about 0.1 eV, is highest (2.39) at −1.20 eV. It stays above half of that from −2.23 to −0.98 eV, which reaches beyond those 1.5 eV. Within 1.5 eV of the Fermi level it is lowest (0.27) at −0.60 eV."]}, "run_times": {"this_property": ["Our DFT code, r²SCAN single point with density of states (11 atoms, 8×8×8 k-mesh, 14×14×14 k-mesh for the density of states): 53 s on 16 vCPUs (AMD EPYC)."]}}